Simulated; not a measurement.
{"formula": "C12H8Br2N2O2Ru", "space_group": "Pc", "property": "Mössbauer parameters", "of": {"nucleus": "99Ru"}, "method": {"name": "r²SCAN+rVV10", "program": "dft", "known_error": "In our tests its isomer shifts missed 11 measured ones by 0.06 mm/s on average, of a range of 1.9."}, "notes": ["The parameters are for atoms at rest. Velocities are for the γ ray of 89.4 keV. The coupling is eQVzz, for the excited level's tabulated quadrupole moment Q of +231 mb (Stone, IAEA, INDC(NDS)-0833, 2021).", "The isomer shift is against Ru metal, from the density at the nucleus by a straight line that is fitted to the measured shifts of 11 sites. Four of those are complex ions, which we calculated in salts of our own choice. We haven't compared this nucleus's calculated couplings with measured ones.", "The remaining notes are on the crystal's structure and ground state.", "In a crystal of molecules, the gap in r²SCAN+rVV10 was typically 35 to 45% narrower than by G₀W₀ in our tests."], "values": {"sites": {"Ru": {"isomer_shift_mm_per_s": -0.17, "quadrupole_coupling_mm_per_s": 0.96, "Vzz_1e21_V_per_m2": 12.4, "asymmetry": 0.15, "Vzz_axis": "at 90° to its shortest bond (to C)"}}}, "structure": {"cell": {"a": 8.26, "b": 6.865, "c": 13.265, "beta": 113.8}, "sites": [["N", "2a", 0, 0.0612, 0], ["N", "2a", 0.0081, 0.3945, 0.9012], ["H", "2a", 0.1348, 0.1673, 0.6011], ["H", "2a", 0.1542, 0.3859, 0.3707], ["H", "2a", 0.5572, 0.1115, 0.875], ["H", "2a", 0.5633, 0.3712, 0.8038], ["H", "2a", 0.5689, 0.1948, 0.472], ["H", "2a", 0.5904, 0.3198, 0.2213], ["H", "2a", 0.8677, 0.3392, 0.5901], ["H", "2a", 0.8964, 0.1951, 0.2527], ["Ru", "2a", 0.2239, 0.221, 0.0055], ["C", "2a", 0.0057, 0.1071, 0.5524], ["C", "2a", 0.0222, 0.4374, 0.3544], ["C", "2a", 0.3913, 0.0473, 0.0971], ["C", "2a", 0.405, 0.375, 1.0004], ["C", "2a", 0.6843, 0.0498, 0.9264], ["C", "2a", 0.6933, 0.4259, 0.8178], ["C", "2a", 0.6909, 0.1235, 0.4813], ["C", "2a", 0.7091, 0.3997, 0.2702], ["C", "2a", 0.8409, 0.1406, 0.9374], ["C", "2a", 0.8452, 0.3247, 0.8832], ["C", "2a", 0.8543, 0.2034, 0.5458], ["C", "2a", 0.8758, 0.3305, 0.2877], ["O", "2a", 0.4928, 0.0625, 0.653], ["O", "2a", 0.5182, 0.4684, 0.9972], ["Br", "2a", 0.2056, 0.0388, 0.8348], ["Br", "2a", 0.2145, 0.4174, 0.1657]], "relaxed_in": "r²SCAN+rVV10", "starting_structure": "a measured one from the Crystallography Open Database"}, "ground_state": {"method": "r²SCAN+rVV10", "program": "dft", "energy_above_hull_meV_per_atom": 202, "magnetic_order": "none"}, "notes_on_the_results": {"notes": ["By Löwdin's projections, Ru's d orbitals hold 6.92 electrons, and dxy + dx²−y² − (dxz + dyz)/2 − dz² is −0.19, with z along the axis of Vzz. These counts move charge from anions to cations, so they compare only between sites with like neighbours, and to about 0.03 electron. A positive imbalance makes Vzz more positive, but uneven p orbitals, which aren't counted, often outweigh it."]}, "run_times": {"this_property": ["r²SCAN+rVV10 single point with electric field gradients (54 atoms, 60 k-points): 18 s on 16 vCPUs (AMD EPYC).", "r²SCAN+rVV10 single point (54 atoms, 60 k-points): 68 s on 16 vCPUs (Intel Xeon).", "Together these used 23 vCPU-minutes."]}}